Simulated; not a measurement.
{"material": "AlN with Sc on 41.7% of the cation sites, with the dopants confined to every second basal plane, stress-free", "wanted": "its permittivity, stiffness and piezoelectric constants", "series": ["AlN with 20 Sc on cation sites, in a cell of 48 formula units, stress-free: the dopants' arrangement changes", "AlN with n Sc on cation sites, in a cell of 48 formula units, with the dopants confined to every second basal plane, stress-free: the number n changes"], "method": "Plane-wave PAW DFT in our DFT code, at 0 K, in a neutral periodic cell of 48 formula units, Al28Sc20N48, with a smooth cutoff centred at 570 eV (510 in HSE06). Structures were searched with the learned potential PET-MAD, and relaxed on the forces of r²SCAN+rVV10. The cell's a and c are relaxed, and it keeps its hexagonal shape. Values in r²SCAN, PBEsol, LDA and HSE06 are each relaxed again in that functional, on its own lattice. Gaps are between the last filled and the first empty level on four k-points that include Γ, after a search for lower electronic states. Optical permittivities and Born charges are by perturbation theory, on k-points that our DFT code refines. The ions' harmonic response, the stiffness and the Berry phases are by finite differences on the k-point (¼, ¼, ¼), and in HSE06 on those four points.", "definitions": "Permittivities are relative and at fixed strain, stiffnesses are at fixed field, and piezoelectric constants are the proper ones. All are those of one domain, with no part from moving walls, hopping defects or a change of phase. Axis 3 is c, from a cation to the anion that it bonds along c, and the tensors are averaged about it. d33f = e33/C33 and e31f = e31 − e33·C13/C33 are a clamped film's, kt² = e33²/(e33² + ε₀·ε33·C33), and the sound speed is the longitudinal one at open circuit. The effective polar frequency is that at which one vibration with all the Born charges' strength would give the ions' part of the permittivity. The shifts are means along axis 3, for a field or a strain along it, and linearity is tested only there. Coordinations are Hoppe's effective ones.", "known_errors": ["Mean errors of r²SCAN+rVV10 against measurements at room temperature, with marks that were set beforehand: undoped wurtzites' stiffness, 5% on 15 values (mark 10%); undoped wurtzites' piezoelectric constants, 17% on 6 values (mark 20%); undoped wurtzites' static permittivity, 8% on 5 values (mark 15%); AlScN's stiffness, 5% on 14 values (mark 10%) and 8% on 6 changes with doping (mark 50%); AlScN's piezoelectric constants e, 10% on 11 values (mark 20%) and 22% on 2 changes with doping (mark 50%); AlScN's piezoelectric constants d, 13% on 7 values (mark 30%); d33 in wurtzite alloys other than AlScN, 57% on 4 values (mark 30%), which misses; their gain in d33, 37% on 6 changes with doping (mark 50%); AlN alloys' coupling, 36% on 7 values (mark 30%) and 65% on 2 changes with doping (mark 50%), which misses; AlN alloys' sound speed, 6% on 5 values (mark 7%) and 20% on 3 changes with doping (mark 50%); AlN alloys' static permittivity, 19% on 8 values (mark 20%); wurtzites' optical permittivity, 12% on 11 values (mark 10%) and 37% on 5 changes with doping (mark 50%), which misses.", "For AlN and its alloys alone, the sizes were off by these amounts: static permittivity −35 to +15% (9 values); constants e −13 to +24% (14 values); constants d −22 to +28% (9 values); coupling −4 to +94% (7 values); stiffness −16 to +14% (19 values); optical permittivity −6 to −3% (3 values).", "Most alloys' measured values are films' or resonators', and laboratories differ by up to about half, so that error may not all be the method's. Strained films, GaN's piezoelectric constants and hosts other than AlN, GaN and ZnO weren't checked against measurements.", "Against denser k-meshes, in three alloys, the semilocal permittivities, stiffnesses and e33 moved by 0.2% at most, and the shears' e by under 2%.", "In 8 polar cells VASP, along our DFT code's patterns of shifts, differed on average by 12.6% in the ions' part of ε33, 1.2% in e33 and 0.3% in C33.", "In 12 nitride alloys, the standard deviation between two or three quasi-random arrangements was 0 to 8% in e33, 1 to 12% in d33f and 0 to 5% in ε33."], "phases": {"wurtzite": {"static_permittivity_33": {"r²SCAN+rVV10": 11.85, "r²SCAN": 11.86, "PBEsol": 12.94, "LDA": 12.74, "HSE06": 11.68}, "static_permittivity_11": {"r²SCAN+rVV10": 10.07, "r²SCAN": 10.13, "PBEsol": 10.64, "LDA": 10.44, "HSE06": 9.84}, "optical_permittivity_33": {"r²SCAN+rVV10": 5.26, "r²SCAN": 5.24, "PBEsol": 5.78, "LDA": 5.74, "HSE06": 4.98}, "optical_permittivity_11": {"r²SCAN+rVV10": 5.24, "r²SCAN": 5.22, "PBEsol": 5.7, "LDA": 5.68, "HSE06": 4.95}, "e33_C_per_m2": {"r²SCAN+rVV10": 1.97, "r²SCAN": 1.87, "PBEsol": 2.17, "LDA": 2.3, "HSE06": 1.99}, "e31_C_per_m2": {"r²SCAN+rVV10": -0.59, "r²SCAN": -0.57, "PBEsol": -0.62, "LDA": -0.66, "HSE06": -0.59}, "e15_C_per_m2": {"r²SCAN+rVV10": -0.3, "r²SCAN": -0.29, "PBEsol": -0.3, "LDA": -0.31, "HSE06": -0.29}, "d33_pm_per_V": {"r²SCAN+rVV10": 17.4, "r²SCAN": 15.8, "PBEsol": 24.4, "LDA": 27.1, "HSE06": 17.6}, "d31_pm_per_V": {"r²SCAN+rVV10": -6.8, "r²SCAN": -6.2, "PBEsol": -9.3, "LDA": -10.3, "HSE06": -6.8}, "d15_pm_per_V": {"r²SCAN+rVV10": -3.7, "r²SCAN": -3.5, "PBEsol": -3.8, "LDA": -3.7, "HSE06": -3.4}, "d33f_pm_per_V": {"r²SCAN+rVV10": 9.04, "r²SCAN": 8.47, "PBEsol": 11.43, "LDA": 11.93, "HSE06": 9.22}, "e31f_C_per_m2": {"r²SCAN+rVV10": -1.8, "r²SCAN": -1.67, "PBEsol": -2.13, "LDA": -2.34, "HSE06": -1.81}, "thickness_coupling_kt2_percent": {"r²SCAN+rVV10": 14.5, "r²SCAN": 13.1, "PBEsol": 17.8, "LDA": 19.5, "HSE06": 15.0}, "C33_GPa": {"r²SCAN+rVV10": 218, "r²SCAN": 221, "PBEsol": 190, "LDA": 193, "HSE06": 216}, "C11_GPa": {"r²SCAN+rVV10": 294, "r²SCAN": 293, "PBEsol": 280, "LDA": 294, "HSE06": 297}, "C12_GPa": {"r²SCAN+rVV10": 131, "r²SCAN": 128, "PBEsol": 131, "LDA": 140, "HSE06": 131}, "C13_GPa": {"r²SCAN+rVV10": 133, "r²SCAN": 130, "PBEsol": 132, "LDA": 141, "HSE06": 132}, "C44_GPa": {"r²SCAN+rVV10": 81, "r²SCAN": 81, "PBEsol": 79, "LDA": 82, "HSE06": 84}, "sound_speed_along_c_km_per_s": {"r²SCAN+rVV10": 8.69, "r²SCAN": 8.71, "PBEsol": 8.26, "LDA": 8.31, "HSE06": 8.68}, "gap_eV": {"r²SCAN+rVV10": 3.67, "r²SCAN": 3.68, "PBEsol": 3.29, "LDA": 3.27, "HSE06": 4.62}, "lattice_constants_A": {"r²SCAN+rVV10": [3.286, 5.107], "r²SCAN": [3.288, 5.123], "PBEsol": [3.293, 5.074], "LDA": [3.268, 5.023], "HSE06": [3.289, 5.101]}, "what_explains_them_in_r²SCAN+rVV10": {"c_over_a": 1.554, "mean_u": 0.3902, "least_and_most_buckling_of_a_column_A": [0.4, 0.68], "volume_per_cation_site_A3": 23.87, "density_g_per_cm3": 3.372, "by_element": {"Sc": {"coordination": 3.9, "bond_A": 2.045, "bader_charge_e": 1.87, "born_charge_11_33_e": [3.16, 3.07], "shift_against_N_pm_per_MV_per_cm": 0.34, "shift_against_N_pm_per_percent_of_strain": 1.57}, "Al": {"coordination": 3.9, "bond_A": 1.93, "bader_charge_e": 2.48, "born_charge_11_33_e": [2.62, 2.78], "shift_against_N_pm_per_MV_per_cm": 0.26, "shift_against_N_pm_per_percent_of_strain": 1.11}, "N": {"coordination": 3.8, "bond_A": 1.968, "bader_charge_e": -2.23, "born_charge_11_33_e": [-2.85, -2.9]}}, "effective_polar_frequency_11_33_per_cm": [594, 519], "ions'_part_of_the_permittivity_33": {"linear": 6.58, "between fields of ±1 MV/cm": 6.57}, "with_the_ions_clamped": {"e33_C_per_m2": -0.58, "C33_GPa": 343}, "ions'_part_of_e33_C_per_m2": {"linear": 2.55, "between strains of ±0.5%": 2.55}}, "second_code": {"method": "VASP 6.6.1, in r²SCAN+rVV10 at 600 eV on a shifted 2×2×2 k-mesh, from its own forces, stresses and Berry phases at our DFT code's structure, with the ions free only along our DFT code's patterns of shifts", "ions'_part_of_the_permittivity_33": {"our DFT code": 6.58, "VASP": 6.45}, "e33_C_per_m2": {"our DFT code": 1.97, "VASP": 1.97}, "C33_GPa": {"our DFT code": 218, "VASP": 218}}}}, "changes": {"from": "AlN with Sc on 41.7% of the cation sites, stress-free", "the wurtzite phase's static permittivity along c": {"r²SCAN+rVV10": -2.22, "r²SCAN": -2.0, "PBEsol": -2.48, "LDA": -3.0, "HSE06": -2.14, "methods_agree_on_the_sign": "yes"}, "the wurtzite phase's e33, in C/m²": {"r²SCAN+rVV10": -0.91, "r²SCAN": -0.82, "PBEsol": -1.0, "LDA": -1.22, "HSE06": -0.87, "methods_agree_on_the_sign": "yes"}, "the wurtzite phase's d33 with its plane clamped, in pm/V": {"r²SCAN+rVV10": -8.11, "r²SCAN": -6.81, "PBEsol": -10.95, "LDA": -14.0, "HSE06": -7.75, "methods_agree_on_the_sign": "yes"}, "the wurtzite phase's thickness coupling kt², in %": {"r²SCAN+rVV10": -13.9, "r²SCAN": -12.0, "PBEsol": -16.4, "LDA": -20.1, "HSE06": -13.4, "methods_agree_on_the_sign": "yes"}, "the wurtzite phase's C33, in GPa": {"r²SCAN+rVV10": 50, "r²SCAN": 45, "PBEsol": 48, "LDA": 57, "HSE06": 47, "methods_agree_on_the_sign": "yes"}}, "r²SCAN+rVV10_structure_of_the_wurtzite_phase": {"cell_A": [[9.857, 0.0, 0.0], [0.0, 11.382, 0.0], [0.0, 0.0, 10.214]], "fractional_positions": {"Sc": "0.9961 0.0001 0.0001; 0.1663 0.2495 0.9959; 0.9968 0.9999 0.4921; 0.9975 0.5008 0.9989; 0.1653 0.7505 0.9965; 0.9973 0.5005 0.4929; 0.1635 0.7500 0.4980; 0.3355 0.0016 0.9956; 0.5036 0.2516 0.9996; 0.3341 0.0043 0.4974; 0.5031 0.2478 0.4920; 0.3352 0.4987 0.9943; 0.5021 0.7470 0.9996; 0.3343 0.4952 0.4987; 0.5040 0.7526 0.4926; 0.6677 0.9984 0.9954; 0.8313 0.2517 0.9949; 0.8358 0.2484 0.4974; 0.8310 0.7476 0.9945; 0.6690 0.5036 0.4971", "Al": "0.0030 0.1688 0.2574; 0.1668 0.4139 0.2567; 0.1664 0.2510 0.5029; 0.0006 0.1665 0.7484; 0.1651 0.4161 0.7492; 0.9958 0.6699 0.2571; 0.1671 0.9168 0.2547; 0.9981 0.6664 0.7483; 0.1658 0.9180 0.7523; 0.3302 0.1690 0.2572; 0.5020 0.4175 0.2500; 0.3343 0.1690 0.7485; 0.5046 0.4174 0.7556; 0.3321 0.6655 0.2547; 0.5028 0.9194 0.2570; 0.3342 0.6669 0.7522; 0.5008 0.9158 0.7487; 0.6695 0.1610 0.2569; 0.8318 0.4164 0.2496; 0.6682 0.9960 0.5030; 0.6665 0.1659 0.7480; 0.8303 0.4186 0.7555; 0.6670 0.5010 0.0010; 0.6704 0.6681 0.2530; 0.8286 0.9139 0.2600; 0.8297 0.7523 0.5025; 0.6661 0.6637 0.7519; 0.8327 0.9157 0.7444", "N": "0.9969 0.9999 0.2137; 0.1666 0.2501 0.2017; 0.0131 0.1729 0.4415; 0.1654 0.4057 0.4412; 0.9999 0.0000 0.7003; 0.1667 0.2503 0.6934; 0.9989 0.1666 0.9319; 0.1642 0.4162 0.9325; 0.0008 0.5015 0.2103; 0.1652 0.7498 0.2079; 0.9849 0.6752 0.4414; 0.1680 0.9170 0.4372; 0.9978 0.4993 0.7027; 0.1666 0.7505 0.7063; 0.9987 0.6664 0.9313; 0.1652 0.9195 0.9366; 0.3342 0.0016 0.2084; 0.5023 0.2477 0.2110; 0.3216 0.1757 0.4413; 0.5045 0.4172 0.4323; 0.3335 0.0007 0.7056; 0.5013 0.2519 0.7018; 0.3360 0.1701 0.9320; 0.5138 0.4220 0.9408; 0.3324 0.4986 0.2053; 0.5000 0.7509 0.2111; 0.3325 0.6642 0.4380; 0.5106 0.9255 0.4410; 0.3350 0.4989 0.7084; 0.5009 0.7488 0.7027; 0.3336 0.6671 0.9360; 0.5014 0.9138 0.9322; 0.6680 0.9980 0.2020; 0.8338 0.2482 0.2065; 0.6722 0.1501 0.4411; 0.8305 0.4150 0.4317; 0.6663 0.9995 0.6926; 0.8334 0.2518 0.7062; 0.6663 0.1650 0.9312; 0.8214 0.4237 0.9406; 0.6672 0.5019 0.1928; 0.8333 0.7517 0.2007; 0.6793 0.6731 0.4364; 0.8198 0.9095 0.4462; 0.6669 0.4997 0.7013; 0.8311 0.7487 0.6933; 0.6661 0.6541 0.9365; 0.8327 0.9143 0.9275"}}, "run_times": ["one phase's search with PET-MAD, and its r²SCAN+rVV10 relaxations in our DFT code, 2 runs (96 atoms): 129 to 273 s each on 8 vCPUs (AMD EPYC).", "r²SCAN+rVV10 relaxations and responses to fields and strains, for 1 phase, in our DFT code (96 atoms): 983 s on 16 vCPUs (AMD EPYC).", "the phases relaxed again in r²SCAN, in our DFT code, with steps from PET-MAD (96 atoms): 40 s on 8 vCPUs (AMD EPYC).", "r²SCAN relaxations and responses to fields and strains, for 1 phase, in our DFT code (96 atoms): 647 s on 16 vCPUs (AMD EPYC).", "the phases relaxed again in PBEsol, in our DFT code, with steps from PET-MAD (96 atoms): 48 s on 8 vCPUs (AMD EPYC).", "PBEsol relaxations and responses to fields and strains, for 1 phase, in our DFT code (96 atoms): 261 s on 16 vCPUs (AMD EPYC).", "the phases relaxed again in LDA, in our DFT code, with steps from PET-MAD (96 atoms): 53 s on 8 vCPUs (AMD EPYC).", "LDA relaxations and responses to fields and strains, for 1 phase, in our DFT code (96 atoms): 453 s on 16 vCPUs (AMD EPYC).", "HSE06 relaxations and responses to fields and strains, for 1 phase, in our DFT code (96 atoms): 146 s on one H200."]}